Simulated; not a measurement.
{"formula": "AgMg2AlSe4", "space_group": "I-42m", "property": "barrier to an ion's migration", "of": {"ion": "Ag", "charge": 1, "mechanism": "interstitial", "path": "the easiest that leads in all three directions"}, "method": {"name": "r²SCAN+rVV10 in a supercell, on paths from nudged elastic bands in the learned potential PET-MAD", "program": "The DFT code, with UPET 0.3.1 and ASE 3.30 for the paths", "known_error": "For insulators' own interstitials we have compared only four barriers with measurements, and plain r²SCAN was 0.2 to 0.4 eV too low for F in three fluorites, and 0.06 for Ag in AgBr."}, "notes": ["The barrier is the least energy, above the lowest form of one isolated interstitial, at which the hops that were found join into one network in three directions. The energy to make the interstitial, its binding to other defects, and zero-point motion are left out.", "The supercell has 64 atoms and repeats every 11.9 Å, with the crystal's lattice held. The interstitial is made by adding Ag⁺, against a uniform background charge, so no polaron goes with it.", "The potential's own figures, the hops' lengths, the neighbours at the saddle and the size corrections come from structures that the learned potential PET-MAD relaxed and DFT didn't. The potential was trained on r²SCAN, and has no notion of charge.", "Each energy has its own size correction, for the strain between the defect and its periodic copies, which the potential finds in a cell of 320 atoms.", "The search follows a limited number of forms and hops, and can miss a lower path.", "Fixed settings of the search for hops, unless a run says otherwise: BFGS relaxes the defect's forms to 0.015 eV/Å or for 150 steps, whichever comes first. Each hop is first relaxed halfway along, in up to 5 of the roomiest ways past the atoms in between. Only hops that may bear on a barrier, and a few more, get a band, by one of those ways. Another way gets one only if its middle lies below that band's top, so a lower way can be missed. A band starts with 5 to 9 images between its ends, and has springs of 1 eV/Å² and the improved tangent. FIRE moves it to 0.3 eV/Å or for 25 steps, and then, with its top image climbing and looser limits for the others, to 0.04 eV/Å or for 80 steps. A band that passes a resting place is split there. A top image that hasn't settled is then moved on its own, by BFGS. A hop is given up if its ends relax to other places, if over 0.12 eV/Å is left on its top image, or if an atom jumps over 2.2 Å between images. In a larger cell BFGS relaxes each form and saddle to 0.01 eV/Å or for 110 steps, with a saddle kept from moving along its unstable mode, or along its band if none is found. It counts as lost there if its fastest atom's distance to one of its 4 nearest neighbours changes by over 0.3 Å. Any band still running 120 minutes into the search is stopped, and so is any relaxation at 180 minutes.", "Fixed settings of the denser bands in PET-MAD: up to 12 hops that still have no saddle, and may decide the easiest path or the barrier that was asked for, get such bands from two starts, and keep the lower. Those have 7 to 35 images between their ends, whatever number the run has set, and springs of 5 eV/Å². FIRE moves them whole for up to 250 steps, and only then do their top images climb, by BFGS. They are given up 220 minutes into the search, and in this potential the search's other two limits on time are 180 minutes longer than usual.", "Fixed settings of DFT's correction of a hop: it takes up to 10 quasi-Newton steps, which start from the potential's force constants and move no atom over 0.2 Å. They end once the next is predicted to change the energy by under 0.02 eV, or 0.06 after the last that is allowed, and that change is added. A saddle whose first forces reach 0.15 eV/Å (rms) is also tested by a step off it, if any step is left.", "The remaining notes are on the crystal's structure and ground state.", "r²SCAN+rVV10 puts Cu's and Ag's filled d levels too high, so such a compound's gap is typically 0.6 to 1.1 eV too narrow, and can close."], "values": {"barrier_in_all_three_directions_eV": 0.62, "hops_calculated_in_DFT": [{"between": "form A and form C", "length_Å": 2.98, "direction": "along ⟨221⟩", "saddle_above_the_lowest_form_eV": 0.62}], "energy_above_the_lowest_form_eV": {"form A": 0.0, "form B": 0.05, "form C": 0.08, "form D": 0.1}, "neighbours_of_the_moving_ion": {"at_the_limiting_saddle": "3 Se at 2.52 to 2.57 Å and 1 Al at 2.66 Å", "nearest_other_atom_there": "Mg at 2.67 Å", "nearest_Se_there_had_they_not_moved": "2.37 to 2.41 Å"}, "size_correction_in_the_barrier_eV": -0.01, "by_the_learned_potential_alone": {"barrier_in_all_three_directions_eV": 0.62, "energies_along_the_limiting_hop_without_size_correction_eV": [0.02, 0.14, 0.43, 0.63, 0.46, 0.23, 0.13], "limiting_hop_bows_by_Å": 0.1}}, "structure": {"cell": {"a": 5.972, "c": 11.287}, "sites": [["Ag", "2a", 0, 0, 0], ["Mg", "4d", 0, 0.5, 0.25], ["Al", "2b", 0, 0, 0.5], ["Se", "8i", 0.2305, 0.2305, 0.3775]], "relaxed_in": "r²SCAN+rVV10", "starting_structure": "a calculated one from the Alexandria database"}, "ground_state": {"method": "r²SCAN+rVV10", "program": "dft", "energy_above_hull_meV_per_atom": 10, "magnetic_order": "none"}, "notes_on_the_results": {"notes": ["As the potential relaxes it, without DFT, the interstitial can rest in several forms. Form A is at (0.50, 0.50, 0.28), with 4 Se at 2.65 to 2.69 Å, 4 Mg at 3.09 Å, 1 Al at 3.18 Å and 1 Ag at 2.75 Å. Form B, which is 0.04 eV higher, is at (0.00, 0.50, 0.00), with 4 Se at 2.65 Å, 2 Mg at 3.00 Å, 2 Al at 3.11 Å and 2 Ag at 2.91 Å. Form C, which is 0.12 eV higher, is at (0.29, 0.29, 0.63), with 2 Mg at 2.77 Å, 6 Se at 2.80 to 3.14 Å, 1 Al at 2.91 Å and 1 Ag at 2.66 Å. Form D, which is 0.11 eV higher, is a pair of Ag atoms 2.74 Å apart, in place of one on a site of Ag.", "For the lowest interstitial, the limiting saddle and the other forms, DFT's energy is that of a structure which the potential relaxed and DFT didn't, since DFT's forces on it were already small. The path also needs 2 other kinds of hop, with lower saddles, which this calculation left to the potential.", "On the potential's interstitial and saddle, r²SCAN+rVV10 found forces of 0.03 eV/Å (rms), for which the change from relaxing, under 0.02 eV, was only estimated.", "Of 22 candidate hops, the potential has a finished band for 14. The search dropped 8 of the 22 beforehand, for lying over about 5 eV halfway or for sliding to another resting place. With no correction for the cell's size, it has the limiting hop's top at 0.63 eV. The lowest hops that this calculation left to the potential are one from form C to form C, in which 2 atoms move together, by 2.27 and 2.27 Å, with its top at 0.17 eV; one from form B to form D, in which 2 atoms move together, by 1.57 and 1.34 Å, at 0.19 eV; one from form B to form C, in which 2 atoms move together, by 2.97 and 2.27 Å, at 0.19 eV.", "The easiest path, which crosses the crystal in the ab plane, takes 0.13 eV, by a calculation that rests partly on structures which only the potential relaxed.", "In the supercell the potential has 0.19 eV for the saddle that limits its own easiest path, and on the same structures, with no atom moved, a second potential, PET-OMat, has 0.24 eV."]}, "run_times": {"this_property": ["The learned potential PET-MAD, relaxations and nudged elastic bands for an interstitial's hops, then single points of the smaller cell in PET-OMat (65 atoms, at least 14 paths, minima and saddles relaxed again with 321 atoms): 21 min on 16 vCPUs (AMD EPYC).", "The learned potential PET-MAD, finite-difference Hessian to precondition DFT's steps, 5 runs (65 atoms): 56 to 69 s each on 4 vCPUs (AMD EPYC), summing to 5.3 min.", "r²SCAN+rVV10 single point, 5 runs (65 atoms, 1 k-point, charged cell): 38 to 43 s each on 4 vCPUs (AMD EPYC), summing to 3.3 min.", "Together these used 6.1 vCPU-hours."]}}